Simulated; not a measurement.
{"reaction": "Ru(C4H6)(CO)3 → Ru(CO)3 + butadiene", "what": "Loss of C4H6 from (butadiene)tricarbonylruthenium as a neutral molecule, in the gas", "ligands": {"C4H6": "butadiene", "CO": "carbonyl"}, "about": "Each species is calculated as one uncharged molecule in vacuum, in its lowest form found, whatever its form in a real solid, liquid or vapour. Molecules are chosen to fill series, and some have never been made.", "series": ["Loss of L from Ru(CO)3L as a neutral molecule, in the gas"], "method": {"program": "The DFT code, in Gaussian basis sets, with all electrons and scalar relativity (X2C).", "structures": "Shapes, conformers and spins were searched with the learned potential OrbMol-v2. The lowest few of each spin were then relaxed in PBE0-D3(BJ), which also gave the harmonic vibrations. That used x2c-TZVPPall on C and H, and the energies' basis on other atoms.", "energies": "Single points on those structures, each with a search for lower electronic states, in x2c-TZVPPall (quadruple zeta from K on) with added diffuse functions, and with no counterpoise correction. Open shells are unrestricted, and so is a singlet where that lowers it. Each species has the spin that is lowest in ωB97M-V, which is the main method. ωB97M(2) is a double hybrid. Its second-order term can fail badly for a partly filled d shell, above all in the first row.", "CCSD(T)": "On restricted Hartree–Fock orbitals, in x2c-TZVPPall, plus MP2's change on going to x2c-QZVPPall with added diffuse functions. Hf to Hg instead have cc-pwCVTZ-PP and cc-pwCVQZ-PP, with core potentials. The valence is correlated, with any shells just under it, and the rest is frozen. It isn't extrapolated to a complete basis.", "thermal_terms": "An ideal gas at 1 bar, of rigid rotors with PBE0-D3(BJ)'s unscaled harmonic vibrations. The entropy of modes under about 100 cm⁻¹ is damped by Grimme's formula. Only one conformer counts, so entropies and free energies of floppy molecules are rough. All the methods share these terms, and the spin–orbit shift.", "charges_and_bond_orders": "Intrinsic charges and spin populations come from the DFT code's own form of intrinsic atomic orbitals, and bond orders are Wiberg–Mayer indices in similar orbitals.", "spin_orbit_coupling": "Its shift is that of self-consistent two-component PBE0, in a triple-zeta basis with spin–orbit core potentials on heavy atoms. A light degenerate radical has its first-order lowering instead, and a free F, Cl or Br atom has its hydride's shift plus that lowering (an atom's from the DFT code's built-in PBE atom)."}, "check_against_measurements": "This reaction counts as unchecked, as the check had too few cases like it. On 25 measured binding enthalpies of neutral ligands (mostly CO on transition metals, and amines and ethers on group 13), ωB97M-V is off by a mean of 13 kJ/mol (12%), and misses the marks that were set beforehand.", "check_of_the_search": "Of 139 random reactions that were searched again, with 2.5 times the effort and other random starts, 0 of 263 species and 2 of 32 saddles came out over 4 kJ/mol lower. The largest fall in a barrier was 41 kJ/mol (13%). The reaction enthalpies moved by a mean of 0.1 kJ/mol (0.04%). That leaves out 1 whose repeat hadn't ended.", "products_less_reactants": {"enthalpy_at_298_K_kJ_per_mol": {"ωB97M-V": 273.9, "PBE0-D3(BJ)": 271.8, "r²SCAN-D4": 270.3, "ωB97M(2)": 303.4, "CCSD(T)": 281.3}, "agreement": "The 5 values agree on its sign. They span 33 kJ/mol, or 12% of ωB97M-V's.", "its_parts_kJ_per_mol": {"ωB97M-V electronic energy": 281.4, "spin–orbit shift": -0.1, "PBE0-D3(BJ) zero-point energy": -11.3, "heating to 298 K": 4.0}, "PBE0-D3(BJ)_entropy_at_298_K_J_per_mol_K": 204, "ωB97M-V_Gibbs_energy_at_1_bar_kJ_per_mol": {"298 K": 213, "500 K": 171, "700 K": 129}, "D3(BJ)_dispersion's_part_of_PBE0's_value_kJ_per_mol": 18.4}, "the_broken_bond_in_PBE0-D3(BJ)": {"ligand": "C4H6", "binds": "by 4 of its 4 possible donor atoms", "distances_Å": {"Ru–C": [2.184, 2.184, 2.201, 2.201]}, "sum_of_those_bonds'_orders": 1.51, "ligand's_intrinsic_charge_e": -0.39, "ligand's_Bader_charge_e": -0.3, "electronic_energy_to_part_the_unrelaxed_fragments_kJ_per_mol": 527, "their_relaxation_afterwards_kJ_per_mol": {"the rest": -76, "the ligand": -170}}, "ceilings_on_the_rate": {"method": "A rough ceiling, as no path was searched: the equilibrium constant, times the rate at which the two products would rejoin if every collision of hard spheres 5 Å across did so, and at most kT/h. A barrier to rejoining, a change of spin or the need to line up makes the real rate lower, perhaps by powers of ten. It's the forward rate alone, in the high-pressure limit, so a small molecule at a reactor's pressure can be far slower, and a surface far faster. The rates aren't checked against measurements, and an error of 10 kJ/mol changes one 8-fold at 300 °C. The methods share their entropies, whose error can be tenfold too, and isn't in the spread.", "200 °C": {"log10_of_the_rate_per_s": {"ωB97M-V": -9.7, "PBE0-D3(BJ)": -9.5, "r²SCAN-D4": -9.3, "ωB97M(2)": -12.9, "CCSD(T)": -10.5}, "spread_across_methods_in_powers_of_ten": 3.7, "in_ωB97M-V": {"set_by": "the products' parting", "ΔH_kJ_per_mol": 273, "log10_of_the_prefactor_of_exp(−ΔH/RT)_per_s": 20.4}}, "300 °C": {"log10_of_the_rate_per_s": {"ωB97M-V": -4.4, "PBE0-D3(BJ)": -4.2, "r²SCAN-D4": -4.1, "ωB97M(2)": -7.1, "CCSD(T)": -5.1}, "spread_across_methods_in_powers_of_ten": 3.0, "in_ωB97M-V": {"set_by": "the products' parting", "ΔH_kJ_per_mol": 271, "log10_of_the_prefactor_of_exp(−ΔH/RT)_per_s": 20.3}}, "400 °C": {"log10_of_the_rate_per_s": {"ωB97M-V": -0.7, "PBE0-D3(BJ)": -0.6, "r²SCAN-D4": -0.5, "ωB97M(2)": -3.0, "CCSD(T)": -1.3}, "spread_across_methods_in_powers_of_ten": 2.6, "in_ωB97M-V": {"set_by": "the products' parting", "ΔH_kJ_per_mol": 270, "log10_of_the_prefactor_of_exp(−ΔH/RT)_per_s": 20.2}}}, "species": [{"species": "Ru(C4H6)(CO)3", "name": "(butadiene)tricarbonylruthenium", "formula": "C7H6O3Ru", "spin": "singlet", "spins_tried": ["singlet", "triplet"], "starts_relaxed": {"by the learned potential": 30, "by DFT, until clearly higher": 3}, "in_PBE0-D3(BJ)": {"bonds_to_the_centre": [{"ligand": "C4H6", "count": 1, "binds": "by 4 of its 4 possible donor atoms", "distances_Å": {"Ru–C": [2.184, 2.184, 2.201, 2.201]}, "sum_of_those_bonds'_orders": 1.51, "ligand's_intrinsic_charge_e": -0.39}, {"ligand": "CO", "count": 3, "distances_Å": {"Ru–C": 1.912}, "bond_order": 0.89, "relaxed_force_constant_N_per_m": 268, "ligand's_intrinsic_charge_e": -0.09}], "angles_degrees": {"C–Ru–C": [92, 98], "C–Ru–C4H6": [118, 122]}, "centre's_charge_e": {"intrinsic": 0.65, "Bader": 0.78}, "dipole_moment_D": 2.21, "highest_filled_level_eV": -6.74, "orbital_gap_eV": 5.92, "zero_point_energy_kJ_per_mol": 300.1, "entropy_at_298_K_J_per_mol_K": 438, "strongest_harmonic_infrared_bands_[cm⁻¹,km/mol]": [[547, 82], [586, 102], [2094, 869], [2103, 1060], [2165, 602]], "atoms_Å": "Ru 0.000 0.000 0.000; C 1.714 -1.248 0.592; C 1.296 -0.451 1.700; C -0.049 -0.562 2.110; C -0.887 -1.462 1.386; H 2.697 -1.051 0.182; H 1.416 -2.288 0.543; H 1.932 0.309 2.137; H -0.441 0.113 2.861; H -0.514 -2.447 1.130; H -1.948 -1.435 1.600; C 1.098 1.366 -0.766; O 1.770 2.166 -1.219; C -0.411 -0.959 -1.600; O -0.644 -1.579 -2.525; C -1.530 1.146 0.036; O -2.456 1.809 0.070"}}, {"species": "Ru(CO)3", "name": "tricarbonylruthenium", "formula": "C3O3Ru", "spin": "singlet", "spins_tried": ["singlet", "triplet"], "electronic_energies_of_other_low_spins_over_this_one_kJ_per_mol": {"triplet": {"ωB97M-V": 30.9, "PBE0-D3(BJ)": 32.8, "r²SCAN-D4": 33.7, "ωB97M(2)": 52.9}}, "starts_relaxed": {"by the learned potential": 22, "by DFT, until clearly higher": 11}, "in_PBE0-D3(BJ)": {"bonds_to_the_centre": [{"ligand": "CO", "count": 2, "distances_Å": {"Ru–C": 1.918}, "bond_order": 0.94, "relaxed_force_constant_N_per_m": 229, "ligand's_intrinsic_charge_e": -0.09}, {"ligand": "CO", "count": 1, "distances_Å": {"Ru–C": 1.799}, "bond_order": 1.38, "relaxed_force_constant_N_per_m": 426, "ligand's_intrinsic_charge_e": 0.01}], "angles_degrees": {"C–Ru–C": [88, 147]}, "centre's_charge_e": {"intrinsic": 0.17, "Bader": 0.53}, "dipole_moment_D": 2.65, "highest_filled_level_eV": -6.51, "orbital_gap_eV": 3.43, "zero_point_energy_kJ_per_mol": 64.8, "entropy_at_298_K_J_per_mol_K": 365, "strongest_harmonic_infrared_bands_[cm⁻¹,km/mol]": [[410, 68], [611, 17], [625, 27], [2071, 2763], [2164, 154]], "atoms_Å": "Ru 0.000 0.000 0.000; C -0.843 -0.932 -1.448; O -1.187 -1.608 -2.300; C 1.559 0.213 1.095; O 2.551 0.173 1.658; C -0.520 -1.333 1.091; O -0.866 -2.169 1.794"}}, {"species": "butadiene", "name": "1,3-butadiene", "formula": "C4H6", "smiles": "C=CC=C", "spin": "singlet"}], "run_times": ["search over shapes, conformers and spins, with the learned potential OrbMol-v2, 3 runs (7 to 17 atoms): 28 to 142 s each on 4 vCPUs (AMD EPYC).", "PBE0-D3(BJ) relaxations and vibrations, in the DFT code (17 atoms): 658 s on 8 vCPUs (AMD EPYC).", "single points in four functionals, with PBE0's charges and bond orders, in the DFT code (17 atoms): 288 s on 8 vCPUs (AMD EPYC).", "PBE0-D3(BJ) relaxations and vibrations, in the DFT code, 2 runs (7 to 10 atoms): 17 to 2,906 s each on 4 vCPUs (AMD EPYC).", "single points in four functionals, with PBE0's charges and bond orders, in the DFT code, 3 runs (7 to 10 atoms): 33 to 170 s each on 4 vCPUs (AMD EPYC).", "PBE0 single points without and with spin–orbit coupling, in the DFT code (17 atoms): 27 s on 8 vCPUs (AMD EPYC).", "CCSD(T) in a triple-zeta basis, and MP2 in a quadruple-zeta one, in the DFT code (17 atoms): 572 s on 32 vCPUs (AMD EPYC).", "PBE0 single points without and with spin–orbit coupling, in the DFT code, 2 runs (7 to 10 atoms): 4 to 11 s each on 4 vCPUs (AMD EPYC).", "CCSD(T) in a triple-zeta basis, and MP2 in a quadruple-zeta one, in the DFT code (7 atoms): 45 s on 16 vCPUs (AMD EPYC).", "CCSD(T) in a triple-zeta basis, and MP2 in a quadruple-zeta one, in the DFT code (10 atoms): 13 s on 8 vCPUs (AMD EPYC).", "PBE0-D3(BJ) single points of the two unrelaxed fragments, in the DFT code (7 atoms): 21 s on 8 vCPUs (AMD EPYC)."]}